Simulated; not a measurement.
{"formula": "LuVO4", "space_group": "I4_1/amd", "property": "the gap, split-off energies, and Rashba and valley splittings of an insulator", "method": {"name": "a study of the band edges with spin–orbit coupling, starting from the crystal as relaxed in r²SCAN", "program": "dft", "settings": {"functional": "r2SCAN"}, "run_in": "r²SCAN with spin–orbit coupling", "as_run": ["The DFT code calculated the crystal again in r²SCAN with spin–orbit coupling, self-consistently and with no atom moved."], "in_general": "The DFT code finds the band edges self-consistently with spin–orbit coupling, on the ground state's structure. A Rashba or other linear coefficient is half the slope at which the spins' branches part, from where time reversal joins them. In r²SCAN, split-off energies lie typically 5% under the measurements in Carrier and Wei (arXiv:cond-mat/0403409). One giant Rashba splitting matches Sakano's photoemission (arXiv:1205.3005). The gaps are too narrow. The DFT code gives the levels and spins. Our own scripts take their differences and slopes, and take the crystal field out of a split-off energy by Hopfield's model."}, "notes": ["The DFT code calculated the crystal again in r²SCAN with spin–orbit coupling, self-consistently and with no atom moved.", "The crystal has an inversion, which with time reversal keeps every level twofold, so no band's spins are split."], "values": {"band_gap_with_spin–orbit_coupling_in_r²SCAN_in_eV": 3.32, "split-off_energy_of_the_valence_edge_in_r²SCAN_in_eV": null, "spin_splitting_at_the_valence_edge_in_r²SCAN_in_meV": 0, "linear_coefficient_of_the_valence_edge's_spin_splitting_in_r²SCAN_in_eV_Å": 0, "share_of_Rashba's_pattern_in_the_valence_edge's_spins_in_r²SCAN_in_%": 0, "share_of_the_valence_edge's_spins_on_one_axis_in_r²SCAN_in_%": null, "overall_share_of_the_valence_edge's_spins_on_one_axis_in_r²SCAN_in_%": null, "split-off_energy_of_the_conduction_edge_in_r²SCAN_in_eV": null, "spin_splitting_at_the_conduction_edge_in_r²SCAN_in_meV": 0, "linear_coefficient_of_the_conduction_edge's_spin_splitting_in_r²SCAN_in_eV_Å": 0, "share_of_Rashba's_pattern_in_the_conduction_edge's_spins_in_r²SCAN_in_%": 0, "share_of_the_conduction_edge's_spins_on_one_axis_in_r²SCAN_in_%": null, "overall_share_of_the_conduction_edge's_spins_on_one_axis_in_r²SCAN_in_%": null, "valley_splitting_of_the_valence_edge_in_r²SCAN_in_meV": 0}, "structure": {"origin_choice": 2, "cell": {"a": 7.016, "c": 6.215}, "sites": [["Lu", "4a", 0, 0.75, 0.125], ["V", "4b", 0, 0.25, 0.375], ["O", "16h", 0, 0.0631, 0.1996]], "relaxed_in": "r²SCAN", "starting_structure": "a measured one from the Crystallography Open Database"}, "notes_on_the_results": {"notes": ["Band gap with the coupling: 3.32 eV, direct, at Γ, against 3.32 eV without it.", "Without the coupling, neither edge is a threefold level that lies clear of the other bands, so no split-off energy is given."]}, "run_times": {"this_calculation": ["r²SCAN+SOC single point with band energies (12 atoms, 4×4×4 k-mesh, with a search for the band edges over many further k-points): 5 s on 16 vCPUs (AMD EPYC)."]}}